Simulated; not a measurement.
{"material": "amorphous Hf₀.₈Y₀.₂O₁.₉ on 4H-SiC", "family": "amorphous insulators on GaN and silicon carbide", "design": {"channel": "4H-SiC", "host": "Hf", "guest": "Y", "share": 0.2, "nitrogen": 0}, "what": "one cell of amorphous Hf₀.₈Y₀.₂O₁.₉", "formula": "Hf24Y6O57", "method": "Quenched from the melt with the learned potential PET-MAD, which also gave the vibrations, and relaxed with its cell in r²SCAN (our DFT code). The gap with vibrations is from one snapshot, so its difference from the gap at rest is noisy. A gap is at Γ. It passes over one filled level for every 20 anions, and up to as many empty ones that are spread over fewer than ten atoms. The optical permittivity is from r²SCAN in VASP.", "check_against_measurements": {"summary": "Barriers for holes were compared with 18 photoemission values from three groups, mostly of simple oxides on GaN. A change of insulator within one group's values was 0.63 eV off, against 1.03 eV for predicting no change, but among the metal oxides alone it was hardly better than predicting no change. Barriers for electrons failed the same check (1.6 eV off, no better than no change), and oxynitrides, the interface's own dipole and the other properties are unchecked.", "properties": {"barrier for holes": {"bar": "missed, with an error in a change of 0.63 eV, where 0.5 was allowed and predicting no change gives 1.03", "least_change_taken_as_resolved": "0.65 eV"}}, "failed": {"barrier for electrons": "an error in a change of 1.63 eV, against a bar of 0.50 and 1.60 for predicting no change"}}, "known_limit": "Against 12 measured cases on GaN and SiC, ten of this method's conduction edges were within about 0.8 eV, as often high as low. MgO's was about 3 eV too low, and that of an oxide of Al and Ti 1.5 eV too high. So a change in the barrier for electrons between insulators was no better than predicting none.", "caveats": ["By our own rule, a cell is partly crystallised if its cations' strongest Bragg peak is over half a perfect crystal's. Glassy ones have 0.15 to 0.4 of it, and some lie between.", "The hybrid's gaps of these glasses can miss those of real films by about 2 eV either way. Silica's is 9.9 eV against a measured 8.9 (Afanas'ev and Stesmans, 2000), and MgO's barriers on GaN are 2.3 eV for holes and 0.1 for electrons, against a measured 1.2 and 2.8 (Supardan and colleagues, 2019)."], "quench_ps": 14.4, "partly_crystallised": true, "density_g_cm3": 8.014, "optical_permittivity_zz": 3.833, "gap_ev": {"r2scan": 4.673, "hse06": 5.712, "dielectric_dependent_pbe0": 6.562, "dielectric_dependent_pbe0_with_vibrations": 6.389}, "cations": {"Hf": {"anions_around": 6.042, "median_bond_angstrom": 2.083}, "Y": {"anions_around": 6.667, "median_bond_angstrom": 2.287}}, "largest_force_left_ev_angstrom": 0.036, "structure_from_learned_potential": {"lattice_angstrom": [[10.58, 0.0, 0.0], [0.0, 10.58, 0.0], [0.0, 0.0, 10.58]], "sites_fractional": [["O", 0.2761, 0.6387, 0.6353], ["O", 0.0726, 0.4082, 0.4989], ["Hf", 0.2231, 0.4297, 0.3724], ["O", 0.8786, 0.6184, 0.1225], ["Hf", 0.8756, 0.0582, 0.2184], ["O", 0.9917, 0.0574, 0.0702], ["Hf", 0.4938, 0.5651, 0.2283], ["O", 0.114, 0.3854, 0.7809], ["O", 0.8507, 0.3192, 0.5282], ["Hf", 0.9255, 0.6758, 0.2968], ["O", 0.8184, 0.7766, 0.4322], ["O", 0.5822, 0.4818, 0.6372], ["Hf", 0.5133, 0.268, 0.2075], ["O", 0.3364, 0.6115, 0.3643], ["Hf", 0.968, 0.4321, 0.6644], ["O", 0.4731, 0.1304, 0.0697], ["O", 0.9533, 0.5817, 0.7913], ["O", 0.8546, 0.9295, 0.6518], ["O", 0.4952, 0.7491, 0.5508], ["O", 0.5776, 0.5736, 0.4053], ["O", 0.8955, 0.2856, 0.7591], ["O", 0.8856, 0.7976, 0.9111], ["O", 0.9568, 0.3865, 0.0196], ["O", 0.1024, 0.5677, 0.2728], ["O", 0.3212, 0.8966, 0.273], ["Hf", 0.6651, 0.1013, 0.9574], ["Hf", 0.9763, 0.926, 0.4938], ["Y", 0.0181, 0.217, 0.9203], ["Hf", 0.8651, 0.7334, 0.7131], ["O", 0.3464, 0.4025, 0.5083], ["O", 0.9949, 0.1142, 0.5737], ["O", 0.4558, 0.4545, 0.8488], ["Hf", 0.3067, 0.7265, 0.959], ["O", 0.0656, 0.7957, 0.3549], ["O", 0.629, 0.7093, 0.2191], ["O", 0.1789, 0.248, 0.3504], ["Y", 0.2475, 0.0548, 0.3832], ["Hf", 0.2016, 0.8036, 0.6651], ["Y", 0.3218, 0.0712, 0.8788], ["O", 0.5485, 0.0371, 0.8136], ["Hf", 0.4711, 0.9606, 0.1588], ["Hf", 0.7427, 0.7617, 0.0649], ["O", 0.0368, 0.0465, 0.3403], ["O", 0.8279, 0.5129, 0.3402], ["O", 0.6018, 0.948, 0.5427], ["O", 0.3518, 0.908, 0.0142], ["O", 0.378, 0.3953, 0.2389], ["O", 0.3753, 0.6781, 0.1327], ["Hf", 0.2764, 0.3804, 0.8665], ["O", 0.2341, 0.5475, 0.961], ["O", 0.6611, 0.1767, 0.6041], ["Hf", 0.9961, 0.2371, 0.4234], ["O", 0.4552, 0.7235, 0.8369], ["O", 0.7156, 0.1504, 0.1454], ["Hf", 0.2172, 0.7322, 0.258], ["O", 0.6248, 0.9119, 0.0411], ["O", 0.6827, 0.6092, 0.9666], ["O", 0.8665, 0.8577, 0.1841], ["O", 0.0211, 0.7653, 0.6074], ["O", 0.1322, 0.7693, 0.0856], ["O", 0.6749, 0.7443, 0.7327], ["O", 0.8105, 0.0561, 0.4084], ["O", 0.8283, 0.078, 0.8653], ["Hf", 0.0361, 0.9008, 0.9699], ["O", 0.6276, 0.2919, 0.3686], ["Y", 0.5392, 0.2863, 0.7319], ["O", 0.6016, 0.4292, 0.1496], ["Hf", 0.6307, 0.7863, 0.4136], ["O", 0.3455, 0.9206, 0.7181], ["Y", 0.0284, 0.5708, 0.9777], ["O", 0.2248, 0.2428, 0.9764], ["O", 0.6023, 0.9363, 0.3036], ["O", 0.1157, 0.026, 0.8571], ["O", 0.1529, 0.7774, 0.8497], ["Hf", 0.5833, 0.588, 0.8173], ["Hf", 0.8322, 0.1241, 0.6767], ["Y", 0.8111, 0.4016, 0.1553], ["Hf", 0.4225, 0.5691, 0.5423], ["O", 0.1717, 0.9392, 0.5314], ["Hf", 0.6285, 0.0988, 0.4277], ["O", 0.9113, 0.2515, 0.2587], ["O", 0.351, 0.2357, 0.7578], ["O", 0.644, 0.2728, 0.901], ["O", 0.8243, 0.5614, 0.6007], ["Hf", 0.5292, 0.8778, 0.7055], ["O", 0.4502, 0.1185, 0.321], ["Hf", 0.7205, 0.4494, 0.4822]]}, "structure_after_r2scan": {"lattice_angstrom": [[10.646, 0.077, 0.083], [0.077, 10.406, -0.069], [0.083, -0.069, 10.718]], "sites_fractional": [["O", 0.2759, 0.6457, 0.6324], ["O", 0.0745, 0.4104, 0.5033], ["Hf", 0.2247, 0.4305, 0.377], ["O", 0.881, 0.6146, 0.1205], ["Hf", 0.8794, 0.0604, 0.2169], ["O", 0.9946, 0.0586, 0.0679], ["Hf", 0.4951, 0.567, 0.2312], ["O", 0.1113, 0.3991, 0.787], ["O", 0.8525, 0.3204, 0.5311], ["Hf", 0.9281, 0.6727, 0.293], ["O", 0.8195, 0.7775, 0.4273], ["O", 0.5825, 0.4827, 0.6357], ["Hf", 0.5147, 0.2678, 0.2133], ["O", 0.3375, 0.615, 0.3667], ["Hf", 0.9666, 0.435, 0.6649], ["O", 0.4781, 0.1305, 0.076], ["O", 0.9404, 0.5816, 0.7939], ["O", 0.8487, 0.9305, 0.6476], ["O", 0.4955, 0.7529, 0.5483], ["O", 0.5792, 0.575, 0.4052], ["O", 0.9, 0.2864, 0.758], ["O", 0.8839, 0.7996, 0.9126], ["O", 0.9548, 0.3801, 0.0189], ["O", 0.1053, 0.5646, 0.2755], ["O", 0.3207, 0.8968, 0.2713], ["Hf", 0.6651, 0.1038, 0.9556], ["Hf", 0.9763, 0.9234, 0.4914], ["Y", 0.0168, 0.2119, 0.9158], ["Hf", 0.8609, 0.7359, 0.7132], ["O", 0.3483, 0.4028, 0.5092], ["O", 0.9915, 0.1128, 0.5705], ["O", 0.4494, 0.4573, 0.843], ["Hf", 0.3069, 0.722, 0.9619], ["O", 0.0645, 0.7953, 0.3536], ["O", 0.6304, 0.7097, 0.2184], ["O", 0.1801, 0.2481, 0.3513], ["Y", 0.2493, 0.0537, 0.3866], ["Hf", 0.1965, 0.8095, 0.6718], ["Y", 0.3211, 0.0674, 0.879], ["O", 0.5471, 0.0374, 0.8148], ["Hf", 0.4719, 0.9568, 0.1575], ["Hf", 0.7451, 0.7595, 0.0645], ["O", 0.0381, 0.0465, 0.34], ["O", 0.8286, 0.5127, 0.3399], ["O", 0.6054, 0.9493, 0.5433], ["O", 0.3529, 0.9073, 0.0155], ["O", 0.3793, 0.3968, 0.2434], ["O", 0.3781, 0.6774, 0.1328], ["Hf", 0.2733, 0.379, 0.8661], ["O", 0.2343, 0.5423, 0.9715], ["O", 0.6619, 0.1812, 0.6021], ["Hf", 0.9973, 0.238, 0.4232], ["O", 0.453, 0.7232, 0.8365], ["O", 0.7259, 0.1574, 0.1366], ["Hf", 0.2179, 0.7306, 0.258], ["O", 0.6267, 0.912, 0.0415], ["O", 0.6792, 0.6095, 0.9667], ["O", 0.8694, 0.8583, 0.1803], ["O", 0.0199, 0.766, 0.6114], ["O", 0.1341, 0.7683, 0.0885], ["O", 0.6712, 0.744, 0.7341], ["O", 0.809, 0.0557, 0.4023], ["O", 0.827, 0.0793, 0.8623], ["Hf", 0.036, 0.8951, 0.9728], ["O", 0.6329, 0.2944, 0.3684], ["Y", 0.5343, 0.2848, 0.7304], ["O", 0.6015, 0.4288, 0.1511], ["Hf", 0.6331, 0.7874, 0.4122], ["O", 0.3446, 0.9215, 0.7182], ["Y", 0.0283, 0.5634, 0.9707], ["O", 0.2209, 0.2384, 0.9722], ["O", 0.6007, 0.9378, 0.3038], ["O", 0.1158, 0.0143, 0.8536], ["O", 0.1537, 0.7657, 0.8546], ["Hf", 0.5833, 0.5862, 0.8181], ["Hf", 0.83, 0.1268, 0.6752], ["Y", 0.8104, 0.3968, 0.1558], ["Hf", 0.4237, 0.5718, 0.5422], ["O", 0.1712, 0.9372, 0.5311], ["Hf", 0.6287, 0.0998, 0.4289], ["O", 0.9145, 0.2539, 0.2623], ["O", 0.3472, 0.2323, 0.7564], ["O", 0.6405, 0.2756, 0.895], ["O", 0.8239, 0.5659, 0.5988], ["Hf", 0.5279, 0.8776, 0.7028], ["O", 0.451, 0.1232, 0.3284], ["Hf", 0.7217, 0.45, 0.4818]]}, "run_times": ["r²SCAN and HSE06 on the channel's crystal in our DFT code (8 atoms): 8 s on 16 vCPUs (Intel Xeon).", "melt, quench and vibrations of the glass with PET-MAD, 6 runs (87 atoms): 1,227 to 1,283 s each on 4 vCPUs (AMD EPYC).", "r²SCAN relaxation of the glass in our DFT code, 6 runs (87 atoms): 89 to 566 s each on 16 vCPUs (AMD EPYC, Intel Xeon).", "levels of the glass in our DFT code, once with HSE06 and twice with dielectric-dependent PBE0, 6 runs (87 atoms): 328 to 394 s each on 16 vCPUs (AMD EPYC).", "melt and quench of the insulator on the channel with PET-MAD, 10 runs (267 atoms): 871 to 2,820 s each on 16 vCPUs (AMD EPYC, Intel Xeon).", "r²SCAN relaxation of the stack in our DFT code, 10 runs (363 atoms): 194 to 399 s each on 16 vCPUs (AMD EPYC, Intel Xeon)."]}